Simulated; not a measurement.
{"formula": "V5Cr4Ru", "space_group": "P4/mmm", "property": "magnetocrystalline anisotropy and orbital moments", "method": {"name": "r²SCAN with spin–orbit coupling, in the projected form, by second variation, summed by tetrahedra", "program": "dft", "known_error": "On 20 ferromagnetic metals in our tests, given their measured structures and orders, it had the measured easy direction for 16 and the anisotropy constant within a factor of two for 10, but another order can reverse its sign. r²SCAN has no unique form for spins that can tilt. On 60 random magnets with small cells, in the DFT code but with smearing, older PAW data and coarser k-meshes, the spin–orbit part in its multicollinear form, which we trust less, differed from the projected form's by a median of 21%, and had the other sign for 6. In the projected form, second variation came within 10% of self-consistent runs for 56 of the 58 of those that had both."}, "notes": ["In the calculated order, spins are opposed in all of the Cr2–V3 pairs at 2.52 Å and in all of the Cr1–V2 pairs at 2.54 Å. An element's sites are numbered as they come in the structure. The real crystal's pattern can be another.", "The anisotropy is for 0 K, and includes the dipolar energy. We haven't tested the orbital moments against measurements.", "The remaining notes are on the crystal's structure and ground state.", "r²SCAN puts the magnetic metals Cr, Fe and Co too low in energy beside many of their compounds, so one that has been made can seem unstable, most of all where that element is among its competing phases.", "r²SCAN can give a metal moments that are too large, or that the real one lacks, and can choose the wrong order."], "caution": "Some of these results are doubtful; see the notes after them.", "structure": {"cell": {"a": 2.946, "c": 14.745}, "sites": [["V", "1a", 0, 0, 0], ["V", "2g", 0, 0, 0.199], ["V", "2g", 0, 0, 0.3958], ["Cr", "2h", 0.5, 0.5, 0.0999], ["Cr", "2h", 0.5, 0.5, 0.2992], ["Ru", "1d", 0.5, 0.5, 0.5]], "relaxed_in": "r²SCAN", "starting_structure": "a calculated one from the Open Quantum Materials Database"}, "values": {"anisotropy_constant_MJ_per_m3": 0.01, "anisotropy_energy_meV_per_magnetic_atom": 0.0009, "easy_axis": "c", "direction_is_clear_of_the_k_point_error": false, "spin_magnetisation_T": 0.18, "orbital_moments_μB": {"spins along c": {"V1": -0.013, "V2": -0.016, "V3": -0.011, "Cr1": -0.008, "Cr2": -0.004, "Ru": 0.02}, "spins along a": {"V1": -0.013, "V2": -0.015, "V3": -0.011, "Cr1": -0.008, "Cr2": -0.004, "Ru": 0.017}}}, "ground_state": {"method": "r²SCAN", "program": "dft", "energy_above_hull_meV_per_atom": 53, "magnetic_order": "ferrimagnetic", "kind_of_order_is_decided_in_this_method": false}, "notes_on_the_results": {"notes": ["Spin–orbit coupling is added to the collinear state by second variation. In r²SCAN the spin moments within atomic spheres are V1 −0.98, V2 −1.04, V3 −0.71, Cr1 1.68, Cr2 1.49, Ru 0.31 μB. The magnetic atoms are taken to be those of V1, V2, V3, Cr1 and Cr2.", "The easy axis comes out as c. Spins at right angles to it, along a, cost 0.0009 meV per magnetic atom more, so K = 0.0105 MJ/m³, to within about 0.0082 from the k-points and how they are summed. K is too near its error, so which direction is easier isn't settled.", "In meV per magnetic atom, the energy along a less that along c is made of +0.0016 from spin–orbit coupling in second variation with smearing, +0.0005 from removing the smearing and −0.0012 from the dipolar fields between the atoms (without a sample's shape). Half the change in each element's spin–orbit energy is V −0.0004, Cr −0.0007, Ru +0.0024. That splits what two elements cause together equally between them, and would add up to the first part if second order were exact.", "Orbital moments are means over a site's atoms, projected on orthogonalised (Löwdin) atomic orbitals, in second variation, and positive where parallel to the atom's spin.", "The anisotropy field 2|K|/M would be 0.146 T and the hardness 0.63, but no field, magnetic hardness or energy product is given as a value, since K's sign isn't settled.", "The dipolar part is summed over the spin density of the run without spin–orbit coupling. It leaves out each atom's field on itself, taking an atom to be all the points that lie nearest to it. With touching spheres as the atoms, it would be −0.0011 meV per magnetic atom, in place of −0.0012.", "In its projected form, r²SCAN sees the spin density only along the direction that is being tested, so a tilt of the spins away from that direction has no exchange field.", "The finest k-mesh has 4,056 points. The directions' energies are summed on it by tetrahedra, which have no smearing but converge more slowly with the k-mesh. The density, the spin and orbital moments and the elements' shares have a Gaussian smearing of 0.1 eV. The PAW data and the cutoff, of 528 eV, are the defaults of the DFT code.", "The remaining notes are on the crystal's structure and ground state.", "The magnetic order is undecided, since the lowest states are too close to rank with confidence."]}, "run_times": {"this_property": ["r²SCAN single point (10 atoms, 507 k-points, spin-polarised): 25 s on 4 vCPUs (Intel Xeon).", "NumPy and SciPy, dipolar sum over the spin density: 5 s on 4 vCPUs (Intel Xeon).", "r²SCAN single point with force-theorem magnetic anisotropy, continued from the converged state (10 atoms, 507 k-points, 4,056-point k-mesh for the non-self-consistent bands, spin-polarised): 3.5 min on 4 vCPUs (Intel Xeon).", "Together these used 16 vCPU-minutes."]}}